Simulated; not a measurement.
{"formula": "Na2Li2NiF6", "space_group": "P-31m", "property": "relaxed structure and formation energy", "method": {"name": "r²SCAN+U (U = 2.4 eV on Ni)", "program": "dft", "known_error": "On oxides and halides with a U in our tests, it missed measured formation enthalpies by 0.03 eV per atom and volumes by 1% on average. Its competing phases and elements may have used any of our builds. Put on one zero, their energies agreed within 0.13 meV per atom in nine of ten, but about one magnetic run in fifty ended in another state."}, "notes": ["A learned potential took the relaxation's first steps, and DFT finished it. No distortion of lower symmetry was looked for, except any that an order of spins or orbitals brings, so the crystal may be unstable against one.", "The hull is built from a list of measured and predicted phases of these elements, in the same method. Most of those were relaxed by a learned potential and then loosely by DFT, which in a few left the potential's cell as it was.", "The energies of the metals with a U, and of O₂, F₂ and Cl₂, each have a shift that is fitted to measured formation enthalpies.", "In our tests on fluorides of Cr and Co, the method favoured the metal's higher valence by about 0.2 eV per metal atom, which bears on the energy above the hull.", "The formation energy is relative to bcc Na, bcc Li, Ni's fitted energy and F₂'s fitted energy.", "Our list of phases has no other structure of this formula, so none was compared.", "In our tests on five chlorides and bromides, the gap in r²SCAN with a U was up to 1.5 eV too narrow. We have tested no fluoride, whose gap may be several eV too narrow.", "r²SCAN+U can choose the wrong magnetic order, or give one to a crystal that really has none."], "caution": "Some of these results are doubtful; see the notes after them.", "values": {"formation_energy_eV_per_atom": -2.838, "energy_above_hull_meV_per_atom": 44, "band_gap_eV": 5.51, "gap_is_direct": true, "least_direct_gap_eV": 5.51, "density_g_per_cm3": 3.3, "volume_Å3_per_atom": 10.64, "magnetic_order": "ferromagnetic", "kind_of_order_is_decided_in_this_method": false, "net_moment_μB_per_formula_unit": 2.0, "dimensions_of_bonding": 3, "is_polar": false, "nearest_neighbours_Å": {"Li–F": 2.01, "Ni–F": 2.03, "Na–F": 2.28}, "neighbours": {"Na": "6 F at 2.28 Å [NaF₆ octahedron, angles 79 to 101°]", "Li": "6 F at 2.01 Å [LiF₆ octahedron, angles 87 to 93°]", "Ni": "6 F at 2.03 Å [NiF₆ octahedron, angles 87 to 93°]", "F": "2 Li at 2.01 Å, 1 Ni at 2.03 Å and 2 Na at 2.28 Å"}, "shortest_distances_of_other_pairs_Å": {"Na–Li": 2.64, "Na–Na": 2.92, "Li–Li": 2.92, "Li–Ni": 2.92, "Na–Ni": 3.94}, "lowest_mixture_of_other_formulas": [{"formula": "LiF", "space_group": "Fm-3m", "share_of_atoms": 0.364, "formation_energy_eV_per_atom": -3.182, "structure_is_from": "the Materials Project"}, {"formula": "NaNiF3", "space_group": "Pnma", "share_of_atoms": 0.364, "formation_energy_eV_per_atom": -2.61, "structure_is_from": "the Materials Project"}, {"formula": "Na6NiF8", "space_group": "Fm-3m", "share_of_atoms": 0.273, "formation_energy_eV_per_atom": -2.846, "structure_is_from": "Alexandria"}], "energy_above_that_mixture_meV_per_atom": 44}, "structure": {"cell": {"a": 5.054, "c": 5.288}, "sites": [["Na", "2c", "1/3", "2/3", 0], ["Li", "2d", "1/3", "2/3", 0.5], ["Ni", "1b", 0, 0, 0.5], ["F", "6k", 0.3362, 0, 0.2918]], "relaxed_in": "r²SCAN+U (U = 2.4 eV on Ni)", "before_relaxation": {"source": "a calculated one from the Alexandria database", "space_group": "P-31m", "cell": {"a": 5.143, "c": 5.367}, "sites": [["Na", "2c", "1/3", "2/3", 0], ["Li", "2d", "1/3", "2/3", 0.5], ["Ni", "1b", 0, 0, 0.5], ["F", "6k", 0.3343, 0, 0.2918]]}}, "notes_on_the_results": {"notes": ["Another state ties with parallel spins, which are shown by convention.", "The lowest orders that were compared lie within 1 meV per magnetic atom of each other, so in this method the crystal would order only below about 10 K, if at all, unless other pairs of spins couple more strongly.", "Through its 6 F, Na shares faces with 2 Li, edges with 3 Na, and corners with 6 Li and 6 Ni. Through its 6 F, Li shares faces with 2 Na, edges with 3 Li and 3 Ni, and corners with 6 Na. Through its 6 F, Ni shares edges with 6 Li, and corners with 12 Na.", "The magnetic order is undecided, since the lowest states are too close to rank with confidence.", "The gap depends on the order: in r²SCAN+U and on the same k-points, another state, with opposed spins and no net moment, has a gap that is 0.06 eV wider.", "Occupations of the d shells' natural orbitals, out of 1 for each spin, with U = 2.4 eV on Ni: Ni, majority 1.00 × 5 and minority 1.00 × 3, 0.10 × 2.", "The band gap is direct, at L. Both edges of the gap belong to the minority spin."]}, "run_times": {"relaxation_and_ground_state": ["The learned potential PET-OMat, first guess at the structure, which DFT may not use (11 atoms): 8 s on 4 vCPUs (AMD EPYC).", "r²SCAN+U single point, 7 runs (spin-polarised): from 6 s (11 atoms, 4×4×4 k-mesh, light settings) to 22 s (11 atoms, 8×8×8 k-mesh) on 4 vCPUs (Intel Xeon), summing to 1.7 min.", "r²SCAN+U single point, 2 runs (spin-polarised): 11 s (44 atoms, 16 k-points, light settings) and 13 s (22 atoms, 256 k-points) on 16 vCPUs (Intel Xeon).", "r²SCAN+U relaxation (11 atoms, 81 k-points, spin-polarised, 5 steps): 22 s on 4 vCPUs (Intel Xeon).", "r²SCAN+U single point (11 atoms, 4×4×4 k-mesh, light settings): 10 s on 4 vCPUs (Intel Xeon).", "r²SCAN+U single point with band energies, 2 runs (11 atoms, 8×8×8 k-mesh, spin-polarised): 8 s (bands at 65 k-points) and 10 s (bands at 25 k-points) on 16 vCPUs.", "Together these used 21 vCPU-minutes."]}}